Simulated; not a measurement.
{"formula": "MnSe5", "space_group": "P2/m", "property": "electric field gradients and quadrupole couplings", "method": {"name": "r²SCAN+rVV10", "program": "dft", "known_error": "In our tests on 74 crystals, none a known magnet or with a U, 83 quadrupole couplings lay typically 10% from the measured ones, but small ones can be far off, and in four salts with nearly degenerate d orbitals Fe's Mössbauer splittings were mostly 1.6 to 3 times too large."}, "notes": ["The gradients are for atoms at rest. Vzz is the tensor's principal value of largest size. A coupling is the size of eQVzz/h, for the isotope's tabulated quadrupole moment Q (Stone, IAEA, INDC(NDS)-0833, 2021). A site's number counts its element's sites in the structure's order.", "The gradients are those of the magnetic state, whose order, uneven filling of the orbitals or slight distortion can give a site a gradient or an asymmetry that the structure's symmetry forbids. Where it makes a site's atoms differ, the largest is given. An NQR line leaves out the hyperfine field of that order, which would split it.", "The remaining notes are on the crystal's structure and ground state.", "Without a U, the gap in r²SCAN+rVV10 of a compound with moments on an open d shell can be several times too narrow.", "r²SCAN+rVV10 can choose the wrong magnetic order, or give one to a crystal that really has none."], "structure": {"cell": {"a": 6.347, "b": 3.623, "c": 5.902, "beta": 91}, "sites": [["Mn", "1a", 0, 0, 0], ["Se", "1e", 0.5, 0.5, 0], ["Se", "2m", 0.3161, 0, 0.252], ["Se", "2n", 0.1472, 0.5, 0.7596]], "relaxed_in": "r²SCAN+rVV10", "starting_structure": "a calculated one from the Alexandria database"}, "values": {"sites": {"Mn": {"Vzz_1e21_V_per_m2": -1.02, "asymmetry": 0.59, "Vzz_axis": "towards a neighbouring Se", "isotope": "55Mn", "quadrupole_coupling_size_MHz": 8.11, "highest_NQR_line_MHz": 2.29}, "Se1": {"Vzz_1e21_V_per_m2": 3.45, "asymmetry": 0.47}, "Se2": {"Vzz_1e21_V_per_m2": -13.6, "asymmetry": 0.2}, "Se3": {"Vzz_1e21_V_per_m2": 14.1, "asymmetry": 0.23}}}, "ground_state": {"method": "r²SCAN+rVV10", "program": "dft", "energy_above_hull_meV_per_atom": 102, "magnetic_order": "antiferromagnetic"}, "notes_on_the_results": {"notes": ["By Löwdin's projections, Mn's d orbitals hold 5.46 electrons, and dxy + dx²−y² − (dxz + dyz)/2 − dz² is −0.04, with z along the axis of Vzz. These counts move charge from anions to cations, so they compare only between sites with like neighbours, and to about 0.03 electron. A positive imbalance makes Vzz more positive, but uneven p orbitals, which aren't counted, often outweigh it."]}, "run_times": {"this_property": ["r²SCAN+rVV10 single point with electric field gradients (12 atoms, 150 k-points, spin-polarised): 28 s on 16 vCPUs (Intel Xeon).", "r²SCAN+rVV10 single point (12 atoms, 150 k-points, spin-polarised): 39 s on 16 vCPUs (Intel Xeon).", "Together these used 18 vCPU-minutes."]}}